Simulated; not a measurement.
{"formula": "Hf2TaNbGe2", "space_group": "Immm", "property": "optical response and colour of a metal", "method": {"name": "r²SCAN", "program": "dft", "known_error": "In our tests on 21 metals, its reflectance near 633 nm missed the measured one by 4 percentage points in the median, but by 19 to 28 in copper, TiN and AuAl₂, and in an earlier test by 38 in VN."}, "notes": ["The spectrum is that of independent particles, without local fields or spin–orbit coupling. The free electrons' damping isn't calculated, but taken as 0.1 eV. The transitions between bands are smeared by 0.1 eV, and their lifetimes, which would smooth peaks and dips, are left out.", "A reflectance is a flat surface's at normal incidence, and the colour is that of its mirror reflection in daylight. They and ε are means over polarisations. The film is free-standing and has that mean ε, and the sunlight is AM1.5G. The sphere is far smaller than the wavelength, and a value for a range is a mean over photon energy.", "The lowest plasmon is taken as the first energy at which ε₁ rises through zero with an ε₂ under 2, or under 5 if that zero is sharp. The strongest peak of energy loss can lie far higher. Over 8 eV ε₁ often grazes zero, so the plasmon can be many eV wide, and another zero could have counted. Its energy hasn't been tested against measurement."], "values": {"unscreened_plasma_energy_of_free_electrons_eV": 4.43, "least_unscreened_plasma_energy_over_polarisations_eV": 3.88, "polarisation_of_plasmon_and_onset": "along b", "lowest_plasmon_eV": 19.37, "interband_onset_eV": null, "reflectance_percent": {"450 nm": 50, "550 nm": 53, "633 nm": 52, "650 nm": 53}, "permittivity_at_633_nm": {"ε1": 3.2, "ε2": 21}, "interband_ε2": {"0.5 eV": 34, "0.75 eV": 32, "1 eV": 31, "1.25 eV": 30, "1.5 eV": 25, "2 eV": 21, "3 eV": 15, "5 eV": 10}, "colour_CIELAB": {"L*": 78, "a*": -3, "b*": 2, "C*": 4}, "sunlight_absorbed_by_an_opaque_piece_percent": 44, "daylight_through_a_10_nm_film_percent": 21, "width_of_hyperbolic_range_eV": 0.0, "absorption_of_a_small_sphere_in_water_um2_per_um3": {"400 to 700 nm": 13, "700 to 1350 nm": 4.9}, "mean_interband_ε2_from_800_to_2500_nm": 30}, "structure": {"cell": {"a": 3.825, "b": 3.879, "c": 14.748}, "sites": [["Hf", "4i", 0, 0, 0.3235], ["Ta", "2b", 0, 0.5, 0.5], ["Nb", "2d", 0.5, 0, 0.5], ["Ge", "4i", 0, 0, 0.136]], "relaxed_in": "r²SCAN", "starting_structure": "a calculated one from the Open Quantum Materials Database"}, "ground_state": {"method": "r²SCAN", "program": "dft", "energy_above_hull_meV_per_atom": 8, "magnetic_order": "none"}, "notes_on_the_results": {"notes": ["The free electrons' plasma energy is 4.43 eV (4.6 along a, 4.7 along b and 3.9 along c). The plasmon is given for light polarised along b, where the crystal conducts best. That polarisation's ε₁ first rises through zero at 1.45 eV, but with an ε₂ of 24 that is too damped to count as a plasmon. The lowest zero that is sharp, or has little loss, is the plasmon at 19.37 eV.", "For light polarised along b, the ε₂ of the transitions between bands is already over 1 at 0.3 eV, the lowest energy that is looked at, so no onset is given. A clear window, in which it stays under 1 just above the plasmon, is looked for only where the plasmon lies under 5 eV.", "At 633 nm, depending on the polarisation, it reflects 51% along a, 51% along b and 54% along c, a contrast of 4 points by the unrounded values.", "The absorption of a small sphere of it in water has no strong, clear peak between 0.5 and 5 eV, but rises to 45 μm² per μm³ by 5 eV. The sphere's plasmon needs ε₁ near −3.5 and a small ε₂.", "From 6.06 eV to 7.45 eV, ε₁ is negative for one polarisation and positive for another, and that is the widest of several such stretches. But to count as hyperbolic it has to be larger in size than ε₂ in both, and no such range is 0.05 eV wide. Within that stretch it comes nearest at 6.83 eV, where ε is −2.3 + 11i along a, −2.9 + 10i along b and 2.5 + 8.8i along c."]}, "run_times": {"this_property": ["r²SCAN single point with independent-particle optics (6 atoms, 512 k-points, 107 bands, k·p interpolation between the k-points): 1.7 min on 4 vCPUs (AMD EPYC)."]}}